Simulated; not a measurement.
{"formula": "HfZr3Au2", "space_group": "P4mm", "property": "optical response and colour of a metal", "method": {"name": "r²SCAN", "program": "dft", "known_error": "In our tests on 21 metals, its reflectance near 633 nm missed the measured one by 4 percentage points in the median, but by 19 to 28 in copper, TiN and AuAl₂, and in an earlier test by 38 in VN."}, "notes": ["The spectrum is that of independent particles, without local fields or spin–orbit coupling. The free electrons' damping isn't calculated, but taken as 0.1 eV. The transitions between bands are smeared by 0.1 eV, and their lifetimes, which would smooth peaks and dips, are left out.", "A reflectance is a flat surface's at normal incidence, and the colour is that of its mirror reflection in daylight. They and ε are means over polarisations. The film is free-standing and has that mean ε, and the sunlight is AM1.5G. The sphere is far smaller than the wavelength, and a value for a range is a mean over photon energy. The dip is the lowest clear local minimum from 390 to 750 nm, and its place is only rough.", "r²SCAN puts the filled d bands of Au too high, so any transitions from them begin too low, in a true metal by some tenths of an eV.", "The lowest plasmon is taken as the first energy at which ε₁ rises through zero with an ε₂ under 2, or under 5 if that zero is sharp. The strongest peak of energy loss can lie far higher. Over 8 eV ε₁ often grazes zero, so the plasmon can be many eV wide, and another zero could have counted. Its energy hasn't been tested against measurement."], "structure": {"cell": {"a": 3.279, "c": 11.694}, "sites": [["Hf", "1a", 0, 0, 0], ["Zr", "1a", 0, 0, 0.3188], ["Zr", "1b", 0.5, 0.5, 0.5006], ["Zr", "1b", 0.5, 0.5, 0.8231], ["Au", "1a", 0, 0, 0.6601], ["Au", "1b", 0.5, 0.5, 0.1507]], "relaxed_in": "r²SCAN", "starting_structure": "a guess, made by putting other elements into another crystal's structure, and relaxing or resizing it with learned potentials"}, "values": {"unscreened_plasma_energy_of_free_electrons_eV": 3.55, "least_unscreened_plasma_energy_over_polarisations_eV": 3.19, "polarisation_of_plasmon_and_onset": "across c", "lowest_plasmon_eV": 13.33, "interband_onset_eV": null, "reflectance_percent": {"450 nm": 57, "550 nm": 54, "633 nm": 57, "650 nm": 56}, "permittivity_at_633_nm": {"ε1": 2.3, "ε2": 26}, "dip_in_reflectance": {"wavelength_nm": 520, "reflectance_percent": 54}, "interband_ε2": {"0.5 eV": 50, "0.75 eV": 52, "1 eV": 31, "1.25 eV": 26, "1.5 eV": 31, "2 eV": 25, "3 eV": 15, "5 eV": 8.5}, "colour_CIELAB": {"L*": 79, "a*": 3, "b*": -2, "C*": 3}, "sunlight_absorbed_by_an_opaque_piece_percent": 42, "daylight_through_a_10_nm_film_percent": 20, "width_of_hyperbolic_range_eV": 0.0, "absorption_of_a_small_sphere_in_water_um2_per_um3": {"400 to 700 nm": 13, "700 to 1350 nm": 4.6}, "mean_interband_ε2_from_800_to_2500_nm": 37}, "ground_state": {"method": "r²SCAN", "program": "dft", "energy_above_hull_meV_per_atom": 1, "magnetic_order": "none"}, "notes_on_the_results": {"notes": ["The free electrons' plasma energy is 3.55 eV (3.7 across c and 3.2 along c). The plasmon is given for light polarised across c, where the crystal conducts best. That polarisation's ε₁ first rises through zero at 0.51 eV, but with an ε₂ of 40 that is too damped to count as a plasmon. The lowest zero that is sharp, or has little loss, is the plasmon at 13.33 eV.", "Up to 8 eV, the mean ε₂ of the transitions between bands has a local peak of 55 at 0.6 eV. For light polarised across c, the ε₂ of the transitions between bands is already over 1 at 0.3 eV, the lowest energy that is looked at, so no onset is given. A clear window, in which it stays under 1 just above the plasmon, is looked for only where the plasmon lies under 5 eV.", "At 633 nm, by axis, ε is 5.3 + 27i across c and −3.7 + 22i along c. Depending on the polarisation, it reflects 56% across c and 59% along c, a contrast of 3 points.", "The absorption of a small sphere of it in water has no strong, clear peak between 0.5 and 5 eV, but rises to 56 μm² per μm³ by 5 eV. The sphere's plasmon needs ε₁ near −3.5 and a small ε₂.", "From 3.77 eV to 5.03 eV, ε₁ is negative for one polarisation and positive for another, and that is the widest of several such stretches. But to count as hyperbolic it has to be larger in size than ε₂ in both, and no such range is 0.05 eV wide. Within that stretch it comes nearest at 4.02 eV, where ε is −1.9 + 8.6i across c and 1.5 + 6.8i along c."]}, "run_times": {"this_property": ["r²SCAN single point with independent-particle optics (6 atoms, 484 k-points, 57 empty bands, k·p interpolation between the k-points): 14 min on 4 vCPUs (AMD EPYC)."]}}